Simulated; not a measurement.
{"formula": "LuNbO4", "space_group": "C2/c", "property": "Raman spectrum", "method": {"name": "harmonic modes at Γ, from force constants, Born charges and Raman tensors by perturbation theory in r²SCAN, with Placzek's formula for a powder's areas at 532 nm and 300 K, off resonance", "program": "The DFT code, with our own scripts for the modes, their symmetries and their areas", "known_error": "In our tests on 40 insulators, half of 110 measured Raman lines were met within 1.4%, and nine in ten within 7%; the line of largest area was the one that is measured strongest in 8 of 10 crystals (whose spectra we took from memory), and no efficiency was set against a measured one."}, "notes": ["Strongest means of largest area. Widths aren't calculated, and a narrow line may stand taller.", "The remaining notes are on the crystal's structure and ground state.", "In a wide-gap oxide of Ti, V, Nb, Ta, Mo or W, the gap in r²SCAN is typically 0 to 15% below the measured edge of absorption, by our tests."], "values": {"lines_allowed_by_symmetry": 18, "strongest_line_cm-1": 812, "strongest_line_percent_of_area": 34, "strongest_line_efficiency_1e-9_per_cm_per_sr": 490, "total_efficiency_1e-9_per_cm_per_sr": 1400, "lines": [{"frequency_cm-1": 114, "symmetry": "Bg", "area_percent_of_strongest": "<1", "kinetic_energy_and_motion": "Lu 87%"}, {"frequency_cm-1": 115, "symmetry": "Ag", "area_percent_of_strongest": 31, "kinetic_energy_and_motion": "Lu 61%, Nb 29%"}, {"frequency_cm-1": 122, "symmetry": "Bg", "area_percent_of_strongest": 2, "kinetic_energy_and_motion": "Lu 92%"}, {"frequency_cm-1": 179, "symmetry": "Ag", "area_percent_of_strongest": 15, "kinetic_energy_and_motion": "Lu 38%, Nb 34%, O 29%"}, {"frequency_cm-1": 195, "symmetry": "Bg", "area_percent_of_strongest": 3, "kinetic_energy_and_motion": "Nb 67%, O 20%; shifts NbO₄ groups"}, {"frequency_cm-1": 224, "symmetry": "Bg", "area_percent_of_strongest": 2, "kinetic_energy_and_motion": "Nb 65%, O 30%; shifts NbO₄ groups"}, {"frequency_cm-1": 237, "symmetry": "Ag", "area_percent_of_strongest": 20, "kinetic_energy_and_motion": "O 98%; turns NbO₄ groups"}, {"frequency_cm-1": 324, "symmetry": "Ag", "area_percent_of_strongest": 57, "kinetic_energy_and_motion": "O 98%; bends NbO₄ groups"}, {"frequency_cm-1": 339, "symmetry": "Ag", "area_percent_of_strongest": 26, "kinetic_energy_and_motion": "O 83%, Nb 16%; bends NbO₄ groups"}, {"frequency_cm-1": 342, "symmetry": "Bg", "area_percent_of_strongest": 2, "kinetic_energy_and_motion": "O 91%; turns NbO₄ groups"}, {"frequency_cm-1": 388, "symmetry": "Bg", "area_percent_of_strongest": "<1", "kinetic_energy_and_motion": "O 82%, Nb 17%; turns NbO₄ groups"}, {"frequency_cm-1": 427, "symmetry": "Bg", "area_percent_of_strongest": 8, "kinetic_energy_and_motion": "O 97%; bends NbO₄ groups"}, {"frequency_cm-1": 444, "symmetry": "Bg", "area_percent_of_strongest": 7, "kinetic_energy_and_motion": "O 100%; stretches Lu–O"}, {"frequency_cm-1": 474, "symmetry": "Ag", "area_percent_of_strongest": 4, "kinetic_energy_and_motion": "O 99%; bends NbO₄ groups"}, {"frequency_cm-1": 675, "symmetry": "Bg", "area_percent_of_strongest": 3, "kinetic_energy_and_motion": "O 90%; stretches Nb–O antisymmetrically"}, {"frequency_cm-1": 694, "symmetry": "Ag", "area_percent_of_strongest": 9, "kinetic_energy_and_motion": "O 88%; stretches Nb–O antisymmetrically"}, {"frequency_cm-1": 713, "symmetry": "Bg", "area_percent_of_strongest": 3, "kinetic_energy_and_motion": "O 86%; stretches Nb–O antisymmetrically"}, {"frequency_cm-1": 812, "symmetry": "Ag", "area_percent_of_strongest": 100, "kinetic_energy_and_motion": "O 96%; stretches Nb–O"}], "optical_modes_by_where_symmetry_allows_them": {"Raman": "8Ag + 10Bg", "infrared": "7Au + 8Bu"}, "mean_electronic_permittivity": 4.62}, "structure": {"cell": {"a": 7.015, "b": 10.833, "c": 5.054, "beta": 132.18}, "sites": [["Lu", "4e", 0, 0.1282, 0.25], ["Nb", "4e", 0, 0.6098, 0.25], ["O", "8f", 0.1652, 0.2881, 0.6631], ["O", "8f", 0.2498, 0.0324, 0.7931]], "relaxed_in": "r²SCAN", "starting_structure": "a calculated one from the Materials Project"}, "ground_state": {"method": "r²SCAN", "program": "dft", "energy_above_hull_meV_per_atom": 0, "magnetic_order": "none"}, "notes_on_the_results": {"notes": ["A separate calculation of its harmonic spectrum, by frozen waves, found no imaginary mode at its own wavevectors."]}, "run_times": {"this_property": ["r²SCAN DFPT Γ-point phonons, permittivity and Born charges with their ground state (12 atoms, 75 k-points, 144-point k-mesh for the field's response in a reduced basis): 5.7 min on 16 vCPUs (AMD EPYC).", "r²SCAN DFPT Raman tensors and χ⁽²⁾ with their ground state (12 atoms, 3×3×3 k-mesh, 6×6×6 k-mesh for the field's response in a reduced basis): 14 min on 16 vCPUs (AMD EPYC).", "Together these used 5.3 vCPU-hours."]}}